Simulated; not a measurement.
{"formula": "Cu2Mn3TiS8", "space_group": "R-3m", "property": "electric field gradients and quadrupole couplings", "method": {"name": "r²SCAN", "program": "dft", "known_error": "In our tests on 74 crystals, none a known magnet or with a U, 83 quadrupole couplings lay typically 10% from the measured ones, but small ones can be far off, and in four salts with nearly degenerate d orbitals Fe's Mössbauer splittings were mostly 1.6 to 3 times too large."}, "notes": ["The gradients are for atoms at rest. Vzz is the tensor's principal value of largest size. A coupling is the size of eQVzz/h, for the isotope's tabulated quadrupole moment Q (Stone, IAEA, INDC(NDS)-0833, 2021). A site's number counts its element's sites in the structure's order.", "The gradients are those of the magnetic state, whose order, uneven filling of the orbitals or slight distortion can give a site a gradient or an asymmetry that the structure's symmetry forbids. Where it makes a site's atoms differ, the largest is given. An NQR line leaves out the hyperfine field of that order, which would split it.", "The remaining notes are on the crystal's structure and ground state.", "Without a U, r²SCAN can turn an insulating sulfide or selenide with moments into a metal, as r²SCAN did GaV₄S₈ in our tests, though most such metals had no gap in HSE06 either.", "r²SCAN can give a metal moments that are too large, or that the real one lacks, and can choose the wrong order."], "caution": "Some of these results are doubtful; see the notes after them.", "values": {"sites": {"Cu": {"Vzz_1e21_V_per_m2": -1.1, "asymmetry": 0.0, "Vzz_axis": "along c (towards a neighbouring S)", "isotope": "63Cu", "quadrupole_coupling_size_MHz": 5.87, "highest_NQR_line_MHz": 2.94}, "Mn": {"Vzz_1e21_V_per_m2": -1.72, "asymmetry": 0.48, "isotope": "55Mn", "quadrupole_coupling_size_MHz": 13.7, "highest_NQR_line_MHz": 3.96}, "Ti": {"Vzz_1e21_V_per_m2": 0.02}, "S1": {"Vzz_1e21_V_per_m2": 1.36, "asymmetry": 0.0, "isotope": "33S", "quadrupole_coupling_size_MHz": 2.29, "highest_NQR_line_MHz": 1.14}, "S2": {"Vzz_1e21_V_per_m2": -5.2, "asymmetry": 0.03, "isotope": "33S", "quadrupole_coupling_size_MHz": 8.73, "highest_NQR_line_MHz": 4.37}}}, "structure": {"cell": {"a": 7.067, "c": 17.031}, "sites": [["Cu", "6c", 0, 0, 0.376], ["Mn", "9d", 0.5, 0, 0.5], ["Ti", "3a", 0, 0, 0], ["S", "6c", 0, 0, 0.244], ["S", "18h", 0.1586, 0.8414, 0.0859]], "relaxed_in": "r²SCAN", "starting_structure": "a calculated one, made by putting other elements into a structure from the Materials Project or the Crystallography Open Database and relaxing it with the learned potential PET-OMat"}, "ground_state": {"method": "r²SCAN", "program": "dft", "energy_above_hull_meV_per_atom": 5, "magnetic_order": "ferromagnetic"}, "notes_on_the_results": {"notes": ["At Cu, a coarser mesh of k-points changes the gradient by 6%.", "By Löwdin's projections, Cu's d orbitals hold 9.68 electrons, and dxy + dx²−y² − (dxz + dyz)/2 − dz² is −0.01, with z along the axis of Vzz. These counts move charge from anions to cations, so they compare only between sites with like neighbours, and to about 0.03 electron. A positive imbalance makes Vzz more positive, but uneven p orbitals, which aren't counted, often outweigh it.", "At Mn, Ti, S1 and S2, a coarser mesh of k-points may change the gradient by up to a quarter, or by 0.04 × 10²¹ V/m² where it is small.", "At Ti the asymmetry comes out as 0.00, and 49Ti's coupling and highest NQR line as 0.139 and 0.03 MHz. Only Vzz is given as a value, and it shows only that the gradient is near zero, since in a metal so small a one may be mostly the k-mesh's noise."]}, "run_times": {"this_property": ["r²SCAN single point with electric field gradients, 2 runs (14 atoms, spin-polarised): 27 s (7×7×7 k-mesh) and 48 s (9×9×9 k-mesh) on 16 vCPUs (AMD EPYC).", "r²SCAN single point (14 atoms, 7×7×7 k-mesh, spin-polarised): 32 s on 16 vCPUs (AMD EPYC).", "Together these used 29 vCPU-minutes."]}}